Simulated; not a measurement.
{"material": "amorphous Zn₄₈Ge₃₀Ga₂₂ oxide", "nominal_atomic_percent": {"Ga": 9.13, "Ge": 12.45, "O": 58.51, "Zn": 19.92}, "how_its_cells_were_made": "The learned potential PET-MAD-S 1.6 cooled 6 melts of about 100 atoms (starting temperature 3300 to 3600 K) at 73 to 80 K/ps, with its pressure corrected to DFT's, to 45% of their starting temperature, and then to 300 K in a few ps. VASP, in r²SCAN+rVV10 without spin, then relaxed each glass's atoms and volume at 0 K. Springs kept the hot anions from pairing. So fast a quench leaves more disorder than a real glass has, and the composition may really crystallise or unmix.", "cell": "Number 5 of 6. One cell's values scatter about the glass's.", "atoms_in_the_cell": {"Ga": 10, "Ge": 12, "O": 59, "Zn": 20}, "structure": {"method": "A learned potential's quench, last relaxed in r²SCAN+rVV10 by our DFT code.", "cubic_cell_side_angstrom": 10.757, "positions_angstrom": {"Ga": [[3.47, 5.68, 5.12], [0.79, 8.96, 0.3], [1.95, 3.36, 10.24], [3.13, 4.49, 7.93], [9.04, 5.6, 3.5], [4.89, 10.18, 1.66], [3.5, 7.18, 2.43], [6.36, 9.34, 8.4], [9.81, 8.06, 7.49], [6.17, 1.73, 3.47]], "Ge": [[2.41, 1.23, 6.97], [1.49, 6.1, 0.82], [7.6, 0.92, 6.34], [7.88, 7.06, 9.61], [8.07, 5.67, 6.3], [3.0, 9.91, 4.25], [2.0, 7.43, 8.81], [3.65, 10.16, 9.27], [10.12, 0.19, 1.85], [10.72, 1.77, 8.6], [5.23, 4.21, 10.56], [8.89, 10.28, 9.99]], "O": [[3.32, 6.46, 8.32], [2.44, 10.62, 8.07], [8.99, 0.92, 0.56], [7.15, 10.43, 9.72], [4.31, 9.14, 5.2], [1.84, 6.43, 5.45], [8.48, 4.56, 5.0], [10.44, 1.7, 2.73], [2.4, 2.79, 1.35], [2.14, 5.67, 2.5], [9.0, 1.26, 5.36], [3.19, 6.7, 0.56], [8.67, 5.53, 9.75], [7.07, 10.02, 6.77], [4.98, 0.22, 8.2], [0.72, 4.52, 0.44], [4.37, 5.0, 6.58], [9.83, 0.23, 8.68], [3.77, 3.72, 9.68], [4.9, 8.36, 1.68], [7.26, 7.01, 5.52], [5.69, 5.69, 9.79], [1.46, 4.23, 8.58], [1.2, 1.73, 9.84], [9.79, 9.02, 5.96], [0.57, 7.51, 1.39], [0.69, 1.6, 6.95], [0.93, 8.12, 7.62], [6.15, 0.72, 1.93], [7.04, 8.86, 3.53], [2.42, 8.48, 3.23], [0.83, 6.64, 9.85], [7.04, 7.8, 0.16], [9.52, 6.24, 7.18], [1.05, 10.51, 1.31], [5.07, 3.18, 3.79], [10.0, 7.05, 4.04], [9.91, 9.86, 3.23], [6.82, 7.51, 8.22], [9.74, 9.41, 0.52], [6.21, 1.16, 5.22], [1.42, 9.94, 5.06], [7.4, 1.97, 7.7], [4.71, 8.73, 9.17], [4.56, 6.44, 3.83], [3.38, 2.67, 7.23], [4.98, 4.41, 1.49], [3.3, 0.85, 5.46], [7.58, 2.79, 2.82], [9.73, 3.18, 8.8], [2.23, 8.9, 9.88], [3.64, 0.14, 2.89], [9.01, 8.46, 9.09], [3.94, 0.14, 0.11], [7.57, 5.87, 2.5], [10.37, 4.29, 3.29], [6.52, 2.95, 10.26], [2.7, 4.06, 4.5], [7.03, 4.82, 7.41]], "Zn": [[1.02, 5.24, 4.17], [4.96, 7.39, 10.6], [7.46, 1.99, 1.04], [2.54, 0.92, 1.33], [7.9, 3.73, 8.71], [0.5, 3.24, 1.93], [0.41, 8.3, 3.14], [1.11, 8.13, 5.69], [5.51, 6.07, 7.81], [7.09, 7.73, 2.04], [6.33, 4.52, 2.95], [5.01, 10.64, 6.19], [4.06, 2.9, 5.39], [10.47, 5.09, 8.97], [5.74, 7.88, 4.56], [8.54, 8.41, 4.61], [9.19, 2.75, 4.02], [6.18, 1.41, 9.09], [3.41, 3.89, 2.64], [10.38, 10.71, 5.08]]}}, "density": {"method": "The volume that VASP's r²SCAN+rVV10 gave after the learned potential's quench.", "known_error": "It was 4% from the measured density (root mean square) in 45 oxide glasses and dense films.", "g_per_cm3": 5.1}, "thermal_conductivity": {"method": "Calculated by the harmonic theory of Allen and Feldman, in r²SCAN+rVV10 without spin, by our plane-wave PAW DFT code. That relaxed the cell's atoms again at its volume, to 0.003 eV/Å, and found its force constants by perturbation theory, at 500 eV and Γ. They were interpolated to 4×4×4 wavevectors, with the long-ranged forces of the Born charges. A mode's diffusivity sums its couplings to the others by the heat flux, and we gave that sum's delta function a Gaussian's standard deviation of 1 meV, which is four spacings of the lower half of the modes. The modes have Bose–Einstein statistics, and the structure is frozen at every temperature. Anharmonicity, the long free paths of sound waves, any electrons' heat and a film's interfaces are left out.", "known_error": "It usually reads low, and it failed its check on films. For about 55 bulk oxide glasses at room temperature, it gave a median 0.8 of the measured value, and 0.65 to 1.1 for eight in ten. About a quarter of those were measured as diffusivities, which we multiplied by our own heat capacities. For 19 oxide and nitride films the median was 0.8 too, but that range was 0.5 to 1.6, and it predicted the changes between one laboratory's films no better than assuming none. In–Zn and In–Ga–Zn oxides read 0.45 to 0.75, and no oxide of Hf or Zr could be checked. Other temperatures are nearly unchecked, and the cold values can be much lower still, as Si₃N₄'s was at 100 K.", "at_300_k_w_per_m_k": 0.72, "along_x_y_and_z_at_300_k_w_per_m_k": [0.692, 0.732, 0.736], "by_temperature_w_per_m_k": {"100 K": 0.419, "150 K": 0.544, "200 K": 0.625, "250 K": 0.681, "300 K": 0.72, "400 K": 0.769, "500 K": 0.796, "600 K": 0.812}}, "dielectric_response": {"method": "Perturbation theory in r²SCAN+rVV10 by our DFT code, on a shifted 2×2×2 mesh, with the ions' part from the harmonic modes at Γ. One soft mode can dominate that part in a cell.", "known_error": "These weren't themselves checked against measurements. In 356 oxide cells both constants were a median 2% above those of a method in VASP, whose static constant erred by about 25% against measured oxides. That one was 1.6 to 1.8 times too high for five of nine films with much La or Zr, and only 0.4 to 0.6 of the four highest measured constants, those of Nb₂O₅, SrTa₂O₆, LaLuO₃ and a bismuth borate.", "electronic_dielectric_constant": 3.58, "static_dielectric_constant": 11.0, "mean_born_charges_e": {"Ga": 2.83, "Ge": 3.43, "O": -1.91, "Zn": 2.16}}, "run_times": ["r²SCAN+rVV10 relaxation, perturbation theory with a field and Allen–Feldman sums in our DFT code (101 atoms): 680 s on 16 vCPUs (AMD EPYC)."]}